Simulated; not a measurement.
{"formula": "Ba3Ta2VO9", "space_group": "P-3m1", "property": "lattice thermal conductivity", "of": {"temperature_K": 600}, "method": {"name": "the phonons' Boltzmann equation with three-phonon, four-phonon and isotope scattering but none by spins, and wave-like tunnelling between branches, on forces from r²SCAN+U", "program": "The DFT code, phono3py 4.13 and FourPhonon 1.3, with our own scripts for the force constants", "known_error": "In our test of r²SCAN near 300 K on 44 crystals that are bonded in three dimensions, it lay typically 13% above single crystals' measured values and 50% above polycrystals', and one in ten was off by a factor of 2. None of those was a metal or a magnet, or held hydrogen."}, "notes": ["Ta and V are ordered here on sites with like surroundings, over which a real sample may mix them at random. The conductivity is the ordered model's. Scattering by disorder is left out, so the disordered alloy's may be several times lower, above all where it mixes unlike masses.", "The conductivity is a mean over directions, for the perfect lattice as it is at 0 K, whether or not that survives to this temperature.", "The force constants were fitted to the forces in 44 randomly displaced supercells, with Born charges found by perturbation theory with PBEsol+U, on the crystal as relaxed in that, with a U of 2.4 eV on V.", "The strongest bonds set the cubic forces' share, which says little of a loosely held atom.", "The carriers' medians are weighted by the heat that each mode carries, and that of the free path needn't be the product of the other two. These medians follow whichever modes still carry the heat, so more scattering can raise them.", "Branches are counted from the lowest at each wavevector.", "The phonons' mesh has 567 wavevectors, and a listed mode's share of the heat is that of all its equivalent wavevectors together. The modes nearest Γ also stand for the longer waves that the mesh misses, so their shares, and those of the lowest frequencies, depend on the mesh.", "Tunnelling between branches is in the conductivity, and is left out of the shares of the heat and of the medians.", "An element's sites are numbered in the order in which the structure lists them.", "The heat capacity and the diffusivity too are the vibrations' alone.", "Wavevectors q are in the reciprocal axes of the conventional cell.", "The values leave out spin–orbit coupling.", "The remaining notes are on the crystal's structure and ground state.", "In our tests on oxides, the gap in r²SCAN with a U missed measured ones by 0.5 eV on average, and was about as often too wide as too narrow.", "r²SCAN+U can choose the wrong magnetic order, or give one to a crystal that really has none."], "caution": "The crystal's structure or ground state is in some doubt; see the notes after the results.", "values": {"conductivity_W_per_m_K": 3.7, "conductivity_by_axis_W_per_m_K": {"a": 3.9, "b": 3.9, "c": 3.3}, "isotopically_pure_conductivity_W_per_m_K": 3.7, "conductivity_in_100_nm_grains_W_per_m_K": 2.9, "conductivity_by_axis_within_one_100_nm_grain_W_per_m_K": {"a": 3.1, "b": 3.1, "c": 2.6}, "frequency_below_which_heat_is_carried_in_100_nm_grains_cm-1": {"50%": 83, "90%": 327}, "percent_of_heat_by_the_lowest_three_branches_in_100_nm_grains": 52, "lattice_thermal_diffusivity_mm2_per_s": 1.3, "isochoric_heat_capacity_MJ_per_m3_K": 2.84, "heat_carriers": {"median_free_path_nm": 17, "median_speed_km_per_s": 2.8, "median_lifetime_ps": 5.6, "percent_of_heat_capacity_that_carries_half_the_heat": 0.82}, "frequency_below_which_heat_is_carried_cm-1": {"50%": 65, "90%": 308}, "percent_of_heat_by_frequency_cm-1": {"0 to 50": 36, "50 to 100": 29, "100 to 150": 12, "150 to 200": 5, "200 to 250": 4, "250 to 300": 4, "300 to 350": 5, "350 to 400": 4, "over 400": 2}, "percent_of_heat_by_branch": {"1": 18, "2": 20, "3": 25, "4": 1, "5": 1, "6": 1, "7 to 45": 34}, "modes_that_carry_the_most_heat": [{"branch": 3, "at": "q = (1/9, 0, 0)", "equivalent_wavevectors": 6, "frequency_cm-1": 43, "speed_km_per_s": 5.7, "lifetime_ps": 20, "percent_of_heat": 8.2}, {"branch": 2, "at": "q = (1/9, 0, 0)", "equivalent_wavevectors": 6, "frequency_cm-1": 26, "speed_km_per_s": 3.3, "lifetime_ps": 28, "percent_of_heat": 3.8}, {"branch": 3, "at": "q = (0, 0, 1/7)", "equivalent_wavevectors": 2, "frequency_cm-1": 39, "speed_km_per_s": 5.7, "lifetime_ps": 25, "percent_of_heat": 3.3}, {"branch": 3, "at": "q = (1/9, 0, 1/7)", "equivalent_wavevectors": 6, "frequency_cm-1": 57, "speed_km_per_s": 5.4, "lifetime_ps": 11, "percent_of_heat": 3.2}, {"branch": 1, "at": "q = (1/9, 0, 0)", "equivalent_wavevectors": 6, "frequency_cm-1": 25, "speed_km_per_s": 3.3, "lifetime_ps": 24, "percent_of_heat": 3.2}, {"branch": 3, "at": "q = (0, 1/9, 1/7)", "equivalent_wavevectors": 6, "frequency_cm-1": 57, "speed_km_per_s": 5.3, "lifetime_ps": 9.1, "percent_of_heat": 2.8}, {"branch": 2, "at": "q = (0, 1/9, 1/7)", "equivalent_wavevectors": 6, "frequency_cm-1": 34, "speed_km_per_s": 3.2, "lifetime_ps": 20, "percent_of_heat": 2.1}, {"branch": 3, "at": "q = (1/9, 1/9, 1/7)", "equivalent_wavevectors": 12, "frequency_cm-1": 80, "speed_km_per_s": 4.7, "lifetime_ps": 5.4, "percent_of_heat": 2.0}], "heat_capacity_weighted_anharmonic_linewidth_percent_of_frequency": 3.1, "cubic_forces_at_classical_thermal_displacements_percent_of_harmonic": 20, "four_phonon_percent_of_heat_carrying_phonons_scattering": 10, "tunnelling_percent_of_conductivity": 14}, "structure": {"cell": {"a": 5.782, "c": 7.11}, "sites": [["Ba", "1a", 0, 0, 0], ["Ba", "2d", "1/3", "2/3", 0.3376], ["Ta", "2d", "1/3", "2/3", 0.8248], ["V", "1b", 0, 0, 0.5], ["O", "3e", 0.5, 0, 0], ["O", "6i", 0.1719, 0.8281, 0.6756]], "relaxed_in": "r²SCAN+U (U = 1 eV on V)", "starting_structure": "a calculated one from the Alexandria database"}, "ground_state": {"method": "r²SCAN+U", "program": "dft", "energy_above_hull_meV_per_atom": 0, "magnetic_order": "antiferromagnetic"}, "notes_on_the_results": {"notes": ["The forces are those of the antiferromagnetic state that was calculated, at 0 K. Its spins then have less symmetry than the crystal, so the fit averages the force constants over their domains, and misses the harmonic forces by 0.9%. Heat that the spins carry is left out, and so is their scattering of phonons. That scattering would lower the lattice's part, above all where the spins are disordered. In our test at 300 K, MnF₂, MnO and MnTe, and NiO and Fe₂O₃ with a U, came out at 0.7 to 1.4 times their measured conductivities, but Cr₂O₃ at 3.4 times.", "The conductivity would be 10% higher without four-phonon scattering, and unchanged in the relaxation-time approximation.", "Our own correction for the longest sound waves, which phono3py's mesh samples poorly, gives 12% of the conductivity.", "The grains' walls are taken to scatter every phonon. The conductivity in grains includes 0.53 W/(m K) of tunnelling, which was calculated again with the walls' scattering added to the modes' widths. The values by axis within one grain include tunnelling.", "Tunnelling isn't calculated again for the mean values without four-phonon scattering and with one isotope of each element, but is held at 0.53 W/(m K).", "By the fitted force constants, the lowest optical mode at Γ is 101 cm⁻¹, moving the atoms mostly perpendicular to c, with 87% of its kinetic energy on Ba (87% on Ba2) and 11% on Ta; and the lowest mode of the waves that double the cell, at A, is 63 cm⁻¹, moving the atoms mostly perpendicular to c, with 53% of its kinetic energy on Ba (29% on Ba1 and 23% on Ba2) and 39% on Ta. A mode can be low because its atoms are heavy, so these shares needn't show which atom is held most loosely.", "A separate calculation of its harmonic spectrum, by frozen waves, found no imaginary mode at its own wavevectors.", "The remaining notes are on the crystal's structure and ground state.", "A non-collinear magnetic order, of which none was calculated, is likely to be lower."]}, "run_times": {"this_property": ["Drawing of randomly displaced supercells: 2 s on 4 vCPUs (AMD EPYC).", "r²SCAN+U single point, 48 runs (spin-polarised): from 34 s (90 atoms, 6 k-points) to 3.5 min (150 atoms, 12 k-points) on 16 vCPUs (AMD EPYC), summing to 61 min.", "PBEsol+U single point (30 atoms, 24 k-points, spin-polarised): 26 s on 4 vCPUs (AMD EPYC).", "PBEsol+U single point (30 atoms, 96 k-points, spin-polarised): 24 s on 16 vCPUs (AMD EPYC).", "PBEsol+U relaxation (30 atoms, 24 k-points, spin-polarised, 6 steps): 21 s on 16 vCPUs (AMD EPYC).", "PBEsol+U single point with band energies, 2 runs (30 atoms, 96 k-points, spin-polarised): 47 s (bands at 73 k-points) and 49 s (bands at 65 k-points) on 16 vCPUs (AMD EPYC).", "PBEsol+U DFPT permittivity and Born charges with their ground state (30 atoms, 72 k-points, further k-points of its own for the field's response, spin-polarised): 2.6 min on 16 vCPUs (AMD EPYC).", "phono3py and FourPhonon, phonon Boltzmann transport with three-phonon scattering and randomly sampled four-phonon processes, after a fit of force constants to given forces (15 atoms, 567 three-phonon q-points): 4.6 min on 16 vCPUs (AMD EPYC).", "Together these used 19 vCPU-hours."]}}